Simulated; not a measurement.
{"formula": "Rb2YPaSe4", "space_group": "P2/m", "property": "electric field gradients and quadrupole couplings", "method": {"name": "r²SCAN+rVV10", "program": "dft", "known_error": "In our tests on 74 crystals, none a known magnet or with a U, 83 quadrupole couplings lay typically 10% from the measured ones, but small ones can be far off, and in four salts with nearly degenerate d orbitals Fe's Mössbauer splittings were mostly 1.6 to 3 times too large."}, "notes": ["The gradients are for atoms at rest. Vzz is the tensor's principal value of largest size. A coupling is the size of eQVzz/h, for the isotope's tabulated quadrupole moment Q (Stone, IAEA, INDC(NDS)-0833, 2021). A site's number counts its element's sites in the structure's order.", "Spin–orbit coupling is left out, which can move the gradients at and beside Pa. In our tests it moved some heavy elements' by next to nothing, and Bi's in Bi₂Se₃ by over half.", "The gradients are those of the magnetic state, whose order, uneven filling of the orbitals or slight distortion can give a site a gradient or an asymmetry that the structure's symmetry forbids. Where it makes a site's atoms differ, the largest is given. An NQR line leaves out the hyperfine field of that order, which would split it.", "The remaining notes are on the crystal's structure and ground state.", "Few compounds of Pa have been made, so a missing competing phase is likelier than usual.", "A partly filled 5f shell has several states in r²SCAN, and a calculation can end in one that is up to 0.1 eV per atom above the lowest, with another gap and another ranking of the magnetic orders.", "r²SCAN puts the filled 5f levels of protactinium too high and the empty ones too low, which can close a gap.", "r²SCAN+rVV10 can give a metal moments that are too large, or that the real one lacks, and can choose the wrong order."], "caution": "Some of these results are doubtful; see the notes after them.", "values": {"sites": {"Rb1": {"Vzz_1e21_V_per_m2": -5.4, "asymmetry": 0.08, "Vzz_axis": "at 45° to its shortest bond (to Se)", "isotope": "87Rb", "quadrupole_coupling_size_MHz": 17.4, "highest_NQR_line_MHz": 8.72}, "Rb2": {"Vzz_1e21_V_per_m2": -5.08, "asymmetry": 0.09, "Vzz_axis": "at 45° to its shortest bond (to Se)", "isotope": "87Rb", "quadrupole_coupling_size_MHz": 16.4, "highest_NQR_line_MHz": 8.21}, "Y": {"Vzz_1e21_V_per_m2": 0.87, "asymmetry": 0.02}, "Pa": {"Vzz_1e21_V_per_m2": null}, "Se1": {"Vzz_1e21_V_per_m2": -2.11, "asymmetry": 0.38}, "Se2": {"Vzz_1e21_V_per_m2": 3.21, "asymmetry": 0.11}}}, "structure": {"cell": {"a": 7.354, "b": 4.19, "c": 8.3, "beta": 106.8}, "sites": [["Rb", "1a", 0, 0, 0], ["Rb", "1e", 0.5, 0.5, 0], ["Y", "1f", 0, 0.5, 0.5], ["Pa", "1g", 0.5, 0, 0.5], ["Se", "2m", 0.2301, 0, 0.6998], ["Se", "2n", 0.2603, 0.5, 0.2968]], "relaxed_in": "r²SCAN+rVV10", "starting_structure": "a calculated one from the Alexandria database"}, "ground_state": {"method": "r²SCAN+rVV10", "program": "dft", "energy_above_hull_meV_per_atom": 30, "magnetic_order": "antiferromagnetic"}, "notes_on_the_results": {"notes": ["In 10²¹ V/m², Vzz comes out as +15.9 (asymmetry 0.23) at Pa. That isn't given as a value, since the f shell may be partly filled, and this calculation can't be relied on for which of its orbitals are filled.", "At Y, Se1 and Se2, a coarser mesh of k-points may change the gradient by up to a quarter, or by 0.04 × 10²¹ V/m² where it is small.", "The remaining notes are on the crystal's structure and ground state.", "The ground state's moments on protactinium are the spins alone, without the orbital moments that spin–orbit coupling brings. The real moments on protactinium, and their order, may be quite different, or they may vanish."]}, "run_times": {"this_property": ["r²SCAN+rVV10 single point with electric field gradients, 2 runs (16 atoms, spin-polarised): 3.1 min (180 k-points) and 6.6 min (432 k-points) on 16 vCPUs (Intel Xeon)."]}}